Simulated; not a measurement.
{"formula": "Ag2F3", "space_group": "R-3c", "property": "relaxed structure and formation energy", "method": {"name": "r²SCAN", "program": "dft", "known_error": "On oxides and halides in our tests, it missed measured formation enthalpies by 0.07 eV per atom and volumes by 1% on average. Its competing phases and elements may have used any of our builds. Put on one zero, their energies agreed within 0.13 meV per atom in nine of ten, but about one magnetic run in fifty ended in another state."}, "notes": ["The hull is built from a list of measured and predicted phases of these elements, in the same method. Most of those were relaxed by a learned potential and then loosely by DFT, which in a few left the potential's cell as it was.", "In our tests the cohesive energies of 22 transition metals missed by 0.4 eV per atom on average, and a compound carries its elements' errors in proportion.", "The states at the Fermi level are averaged over about 0.1 eV.", "The formation energy is relative to fcc Ag and F₂ molecules.", "Our list of phases has no other structure of this formula, so none was compared.", "The relaxed crystal is itself among the listed phases, one from the Materials Project.", "Without a U, r²SCAN can turn an insulating oxide or halide with moments into a metal.", "r²SCAN can give a metal moments that are too large, or that the real one lacks, and can choose the wrong order."], "caution": "Some of these results are doubtful; see the notes after them.", "structure": {"cell": {"a": 5.686, "c": 16.345}, "sites": [["Ag", "12c", 0, 0, 0.1539], ["F", "18e", 0.3096, 0, 0.25]], "relaxed_in": "r²SCAN", "before_relaxation": {"source": "a calculated one from the Materials Project", "space_group": "R-3c", "cell": {"a": 5.748, "c": 15.97}, "sites": [["Ag", "12c", 0, 0, 0.1525], ["F", "18e", 0.3086, 0, 0.25]]}}, "values": {"formation_energy_eV_per_atom": -1.213, "energy_above_hull_meV_per_atom": 54, "cohesive_energy_eV_per_atom": 2.89, "band_gap_eV": 0.0, "states_at_fermi_level_per_eV_per_atom": 0.61, "unenhanced_sommerfeld_coefficient_mJ_per_K2_per_mol_of_atoms": 1.44, "density_g_per_cm3": 5.94, "volume_Å3_per_atom": 15.26, "magnetic_order": "ferromagnetic", "kind_of_order_is_decided_in_this_method": true, "net_moment_μB_per_formula_unit": 1.0, "dimensions_of_bonding": 3, "is_polar": false, "nearest_neighbours_Å": {"Ag–F": 2.28}, "neighbours": {"Ag": "6 F (3 at 2.28 and 3 at 2.36 Å) [AgF₆ octahedron, angles 80 to 97°]", "F": "4 Ag (2 at 2.28 and 2 at 2.36 Å)"}, "shortest_distances_of_other_pairs_Å": {"Ag–Ag": 3.14}, "lowest_mixture_of_other_formulas": [{"formula": "Ag3F4", "space_group": "I-42d", "share_of_atoms": 0.7, "formation_energy_eV_per_atom": -1.241, "structure_is_by_analogy": true}, {"formula": "AgF2", "space_group": "Pbca", "share_of_atoms": 0.3, "formation_energy_eV_per_atom": -1.328, "structure_is_from": "the Materials Project"}], "energy_above_that_mixture_meV_per_atom": 54}, "notes_on_the_results": {"notes": ["DFT reaches this structure both by itself and after a learned potential has taken the relaxation's first steps. No distortion of lower symmetry was looked for, except any that an order of spins or orbitals brings, so the crystal may be unstable against one.", "Through its 6 F, Ag shares a face with 1 Ag, edges with 3 Ag, and corners with 9 Ag (Ag–F–Ag 123 to 134°).", "The Ag ions lie on a symmetry axis and, by a rough count from the net moment, may have their d level partly filled, and no run started from a Jahn–Teller distortion that alternates from ion to ion. So r²SCAN could have missed a gap that needs such a distortion, or an order of the orbitals or charges."]}, "run_times": {"relaxation_and_ground_state": ["r²SCAN single point, 6 runs (10 atoms): from 7 s (200 k-points, light settings) to 14 s (200 k-points, spin-polarised, light settings) on 4 vCPUs (AMD EPYC), summing to 62 s.", "r²SCAN single point, 7 runs (spin-polarised): from 9 s (20 atoms, 100 k-points, light settings) to 28 s (40 atoms, 64 k-points, light settings) on 16 vCPUs (AMD EPYC), summing to 96 s.", "r²SCAN relaxation, 2 runs (10 atoms, spin-polarised): 6 s (100 k-points, 3 steps) and 11 s (245 k-points, 7 steps) on 16 vCPUs (AMD EPYC).", "r²SCAN single point, 2 runs (10 atoms, 200 k-points, spin-polarised, light settings): 34 to 47 s each on 4 vCPUs (AMD EPYC).", "r²SCAN single point with band energies, 2 runs (10 atoms, 675 k-points, spin-polarised): 12 s (bands at 165 k-points) and 15 s (bands at 40 k-points) on 16 vCPUs (AMD EPYC).", "Together these used 47 vCPU-minutes."]}}